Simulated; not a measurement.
{"formula": "SrMgIn3", "space_group": "I-4m2", "property": "surface energy and work function", "of": {"face": "(0 0 1)", "termination": "half a plane of Sr, with In at 1.41 Å beneath it as cut"}, "method": {"name": "r²SCAN on a slab", "program": "dft", "known_error": "In our r²SCAN tests, work functions were 0.2 eV too low on average and up to 0.7 (37 faces of 16 crystals), and five elements' mean surface energies within 21% of measurement; compounds' are untested."}, "notes": ["The surface stress is rough: in our test on one face of a metal, it went from 0.8 to 1.9 N/m with the mesh and the thickness.", "The cut leaves half of one plane on each side, and a face that ends in a whole plane can have very different values.", "The cut breaks 27.2 Sr–In (3.61 to 3.95 Å), 9.1 Sr–Mg (3.95 Å) and 4.5 In–In (2.81 Å) bonds per nm², for the two new faces together.", "The slab is bare and stoichiometric. A learned potential (PET-OMat) chose its cut and starting positions, from which r²SCAN relaxed it. A reconstruction may have been missed, and no other thickness was tried."], "caution": "The crystal's structure or ground state is in some doubt; see the notes after the results.", "structure": {"cell": {"a": 4.697, "c": 12.68}, "sites": [["Sr", "2a", 0, 0, 0], ["Mg", "2c", 0, 0.5, 0.25], ["In", "2d", 0, 0.5, 0.75], ["In", "4e", 0, 0, 0.389]], "relaxed_in": "r²SCAN", "starting_structure": "a calculated one from the Materials Project", "slab": {"atoms": 20, "thickness_A": 12.7, "surface_cell": {"a": 6.64, "b": 6.64, "gamma": 90.0}}}, "values": {"surface_energy_J_per_m2": 0.81, "work_function_eV": 2.96, "tensile_surface_stress_averaged_over_directions_N_per_m": 0.8, "outer_atoms_move_out_from_slab_middle_A": {"Sr": -0.41}}, "ground_state": {"method": "r²SCAN", "program": "dft", "energy_above_hull_meV_per_atom": 0, "magnetic_order": "none"}, "notes_on_the_results": {"notes": ["Another cut of this face gives 0.83 J/m², as the mean of its two sides.", "Another cut of this face gives 0.8 J/m², as the mean of its two sides.", "The remaining notes are on the crystal's structure and ground state.", "Learned potentials relaxed some other structures of this formula and put them higher, and DFT didn't calculate them, so one may still be lower."]}, "run_times": {"this_property": ["The learned potential PET-OMat, first guess at the structure, which DFT may not use (5 atoms): 12 s on 4 vCPUs (AMD EPYC).", "The learned potential PET-OMat, screening and relaxations of candidate slabs, 4 runs (at most 112 atoms): from 37 s (1 face) to 2.1 min (12 faces) on 16 vCPUs, summing to 4.4 min.", "r²SCAN relaxation in a fixed cell, 6 runs (cell with vacuum): from 17 s (10 atoms, 64 k-points, 5 steps) to 79 s (40 atoms, 24 k-points, 5 steps) on 16 vCPUs (AMD EPYC), summing to 4.4 min.", "r²SCAN single point, 8 runs: from 20 s (10 atoms, 720 k-points) to 1.7 min (40 atoms, 48 k-points, cell with vacuum) on 16 vCPUs (AMD EPYC), summing to 6.8 min.", "r²SCAN single point, 4 runs: from 40 s (10 atoms, 144 k-points, cell with vacuum) to 94 s (5 atoms, 1,656 k-points) on 4 vCPUs (AMD EPYC), summing to 4.3 min.", "Together these used 4.5 vCPU-hours.", "These runs were for 6 cuts of its faces together."]}}